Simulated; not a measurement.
{"material": "amorphous SiO₂/largely crystalline HfO₂ with an oxide layer of 75% Ti and 25% Dy", "family": "dipole layers between amorphous silica and largely crystalline hafnia", "design": {"dopant": "Dy", "codopant": "Ti", "share": 75}, "added_cations_1e14_per_cm2": {"Dy": 1.81, "Ti": 5.44}, "method": "Learned potentials made this structure. NEP89 quenched the two films, and PET-MAD relaxed them, and then, with every mass set to 25 u, melted the middle of the stack at 5000 K, held it at 3200 K for 4.5 ps, cooled it to 1400 K in 9 ps and then to 100 K, and relaxed it. r²SCAN in our DFT code at 500 eV (PAW, Γ point, dipole correction) then relaxed it for up to 12 steps, towards 0.12 eV/Å. Atoms tagged 0 stayed where the potentials put them, and those tagged 2 moved as one body. The undoped stacks' and crystalline oxides' values were calculated beforehand in our DFT code, with the same PAW files. A threshold shift is the vacuum step of a blank, which is the same stack with a layer of HfO₂, less this stack's. The learned potential is poor for open 4f shells, so it melted Y in place of Dy, and only the DFT relaxation tells the two apart. There Dy is trivalent, with its 4f electrons held in the core, so their levels are left out of the gap.", "check_against_measurements": "This method missed its check: for six elements, differences between mean shifts were 0.32 V off, where 0.25 was allowed and predicting no change gives 0.44. That supports a large change's direction, and not its size. The other quantities are unchecked. Measured with Dy alone, in other stacks: about −0.25 V from a 1 nm cap, of which an unknown share reached the interface (Van Elshocht et al., Journal of Vacuum Science and Technology B 27, 209, 2009). Measured with Ti alone, in other stacks: about +0.25 V for 1 nm of its oxide (Maeng et al., Applied Physics Letters 96, 082905, 2010).", "limits": "There is no silicon channel, gate metal or fixed charge, and the layer was put at the interface by hand. The potentials have no explicit long-range electrostatics. PET-MAD's energies favour large dipoles more than r²SCAN's do, so it probably exaggerates differences between layers. The slab's free faces can set its gap. The melt's height is fixed by an assumed volume for each oxide, which the added thickness mostly repeats.", "note": "This is one small glass. Its step scatters from glass to glass by 0.6 to 1.2 V, depending on the layer, so only the mean of many is a prediction. A state's shares are as our DFT code divides it among the atoms, and another division would give other shares.", "caution": "Some of these results are doubtful; see the notes after them.", "zero_of_the_shifts": "The blank only adds HfO₂ to HfO₂, which should shift nothing, yet its vacuum step lies 0.26 ± 0.05 V from that of the stack with no layer, for an unknown cause. So the zero of these shifts is unsure by about that much, and those from the blank were mostly more negative than the measured ones. This layer's mean shift is negative from the blank and positive from the stack with no layer, so the calculation doesn't show which way it moves a threshold.", "threshold_shift_of_all_cells_V": {"mean": -0.011, "standard_error": 0.064, "cells": 127, "mean_from_the_stack_with_no_layer": 0.257}, "r2SCAN": {"vacuum_step_hafnia_less_silica_eV": -1.496, "slab_gap_eV": 3.552, "highest_filled_state_shares": {"O": 0.93, "Si": 0.0, "Hf": 0.04, "Dy": 0.01, "Ti": 0.02}, "lowest_empty_state_shares": {"O": 0.21, "Si": 0.01, "Hf": 0.03, "Dy": 0.01, "Ti": 0.74}, "threshold_shift_V": -0.344, "largest_force_left_eV_per_angstrom": 0.095, "dopants": {"Dy": {"effective_coordination_number": 5.5, "oxygen_bond_angstrom": 2.253, "share_of_its_oxygens_on_Si": 0.0, "share_of_its_oxygens_on_Hf": 1.0}, "Ti": {"effective_coordination_number": 4.14, "oxygen_bond_angstrom": 1.839, "share_of_its_oxygens_on_Si": 0.48, "share_of_its_oxygens_on_Hf": 0.52}}, "Si_O_Si_bridges": 41, "oxygens_on_one_Si": 14, "O_O_bonds": 0}, "structure_from_the_learned_potentials": {"cell_angstrom": [10.5, 10.5, 29.0], "elements": "O Si O Si O O Si Si O Si O Si O O O O Si O O O O Si Si O O O Si O O O O O Si O O O O Si O O O O Si O O Si Si Si O O O Si O O Si O O O O O O Si Si O O O O O Si Si Si Si O Hf O O Hf O O O Hf Hf O O O Hf O Hf O Hf O O Hf O O O O Hf O O O O O Hf Hf O O Hf Hf O O Hf Hf O Hf O O Hf O O O O O O O O Hf O Hf O Hf O O O O O O Hf O O O Hf Hf Hf O Dy O O Ti O O O Ti Ti Ti O Dy O O Ti O O O O O Ti O", "tags": "00111000011111000101011110011001010101110110101111110011011000000000001111222222211212111121222212111111212122222222212111122221112212121111211111111111111111111111111", "positions_angstrom": [[10.264, 2.8, 5.32], [2.263, 7.018, 6.864], [1.832, 7.764, 14.17], [7.948, 1.793, 10.868], [3.728, 7.164, 10.74], [3.798, 2.827, 8.109], [10.419, 5.594, 7.359], [8.931, 3.667, 5.828], [3.517, 6.931, 5.861], [1.529, 9.326, 14.367], [4.518, 0.873, 9.972], [3.734, 2.283, 9.646], [8.366, 8.018, 12.62], [2.703, 10.139, 13.561], [2.628, 7.058, 8.444], [5.298, 7.05, 7.685], [6.586, 6.3, 8.277], [7.833, 5.424, 12.642], [7.691, 7.498, 8.342], [5.655, 8.89, 10.367], [1.378, 5.684, 6.681], [0.914, 5.221, 11.84], [3.063, 1.24, 13.569], [8.958, 2.455, 9.742], [0.408, 0.327, 10.783], [4.754, 1.205, 6.168], [3.985, 2.627, 6.505], [9.011, 1.567, 12.09], [0.272, 3.778, 11.55], [5.816, 10.239, 8.138], [1.142, 0.468, 5.95], [0.003, 9.511, 13.76], [9.658, 3.0, 8.39], [4.468, 1.698, 12.849], [2.437, 2.69, 5.956], [2.019, 5.299, 13.022], [10.167, 6.987, 8.136], [5.313, 7.344, 10.75], [4.394, 3.333, 10.687], [2.949, 1.722, 15.099], [7.506, 3.908, 5.042], [1.44, 8.409, 10.431], [5.788, 10.366, 9.73], [3.308, 9.922, 7.26], [8.802, 6.537, 10.411], [5.055, 7.336, 6.098], [0.494, 9.572, 9.818], [9.055, 7.531, 9.172], [6.086, 6.183, 9.85], [7.198, 0.503, 10.238], [9.477, 8.992, 9.656], [1.781, 6.158, 14.385], [1.452, 8.335, 6.356], [1.031, 9.946, 8.356], [2.316, 7.119, 10.013], [2.173, 2.191, 10.026], [5.306, 8.948, 5.874], [1.532, 5.787, 10.459], [5.681, 7.124, 12.313], [5.923, 6.235, 5.232], [10.247, 4.506, 8.542], [1.723, 9.815, 6.935], [6.281, 4.722, 5.803], [6.855, 5.044, 7.293], [4.933, 3.802, 5.875], [8.547, 2.899, 7.211], [9.44, 5.187, 6.138], [0.447, 2.175, 7.805], [0.943, 2.064, 6.235], [4.836, 10.209, 6.832], [5.204, 2.94, 12.042], [8.797, 6.56, 12.021], [1.349, 1.06, 17.881], [0.795, 9.385, 17.82], [0.709, 6.379, 23.894], [0.704, 8.82, 23.956], [9.458, 2.432, 23.533], [2.455, 6.428, 21.936], [4.204, 6.378, 23.893], [2.456, 1.18, 21.952], [2.455, 7.674, 23.525], [1.309, 3.839, 18.685], [10.03, 2.834, 19.109], [9.455, 9.153, 22.143], [8.281, 5.13, 16.51], [5.958, 2.432, 23.534], [7.595, 2.553, 19.778], [5.826, 6.195, 19.797], [2.659, 9.515, 18.51], [2.547, 6.694, 19.894], [5.952, 6.432, 21.935], [8.735, 7.638, 15.475], [0.708, 5.015, 22.418], [2.456, 3.898, 22.136], [7.706, 8.821, 23.958], [0.706, 3.577, 23.952], [7.636, 0.008, 20.301], [9.456, 7.676, 23.526], [6.56, 7.784, 18.926], [4.317, 0.18, 20.291], [10.104, 5.186, 18.187], [2.707, 2.706, 19.494], [1.596, 3.46, 16.772], [9.378, 1.082, 19.784], [4.206, 10.267, 22.434], [0.628, 0.119, 20.286], [9.458, 6.428, 21.939], [8.803, 1.76, 14.049], [7.707, 10.268, 22.436], [5.957, 3.903, 22.139], [7.707, 1.135, 23.911], [2.456, 2.43, 23.534], [0.706, 10.267, 22.435], [9.46, 3.898, 22.134], [7.709, 5.015, 22.415], [0.709, 1.133, 23.91], [4.204, 8.819, 23.954], [6.638, 3.957, 15.969], [4.207, 1.133, 23.909], [4.72, 3.887, 16.462], [4.13, 5.195, 20.344], [0.651, 7.638, 16.884], [10.34, 1.897, 15.226], [5.957, 9.157, 22.146], [7.71, 3.577, 23.949], [5.956, 1.184, 21.952], [5.955, 7.675, 23.525], [4.803, 6.812, 17.296], [7.02, 7.035, 16.974], [4.216, 7.685, 19.92], [4.206, 5.014, 22.417], [2.455, 9.153, 22.143], [6.287, 5.913, 15.13], [9.457, 1.179, 21.953], [8.808, 7.263, 18.062], [7.704, 6.38, 23.889], [0.774, 7.832, 19.562], [2.47, 0.795, 19.694], [0.823, 5.245, 20.324], [7.632, 2.593, 17.13], [4.205, 3.576, 23.95], [8.297, 4.02, 18.461], [6.131, 1.232, 19.895], [9.723, 6.557, 19.722], [5.802, 0.532, 18.1], [7.56, 0.202, 16.878], [6.73, 2.633, 11.538], [3.081, 5.842, 15.269], [9.942, 6.372, 16.51], [9.393, 10.389, 18.112], [6.454, 8.891, 16.542], [0.415, 5.678, 15.132], [0.881, 2.035, 11.259], [3.786, 5.382, 16.813], [8.876, 8.845, 14.138], [1.826, 1.908, 12.747], [4.813, 8.987, 18.235], [7.914, 5.369, 20.218], [6.485, 5.053, 18.169], [6.178, 5.726, 13.317], [1.395, 9.958, 15.875], [8.07, 10.494, 14.652], [5.211, 4.236, 13.004], [2.498, 5.53, 18.224], [10.314, 6.266, 12.437], [1.434, 1.781, 16.152], [7.311, 2.913, 14.43]]}, "structure_after_r2SCAN": {"cell_angstrom": [10.5, 10.5, 29.0], "elements": "O Si O Si O O Si Si O Si O Si O O O O Si O O O O Si Si O O O Si O O O O O Si O O O O Si O O O O Si O O Si Si Si O O O Si O O Si O O O O O O Si Si O O O O O Si Si Si Si O Hf O O Hf O O O Hf Hf O O O Hf O Hf O Hf O O Hf O O O O Hf O O O O O Hf Hf O O Hf Hf O O Hf Hf O Hf O O Hf O O O O O O O O Hf O Hf O Hf O O O O O O Hf O O O Hf Hf Hf O Dy O O Ti O O O Ti Ti Ti O Dy O O Ti O O O O O Ti O", "tags": "00111000011111000101011110011001010101110110101111110011011000000000001111222222211212111121222212111111212122222222212111122221112212121111211111111111111111111111111", "positions_angstrom": [[10.264, 2.8, 5.32], [2.263, 7.018, 6.864], [2.442, 7.637, 14.244], [8.089, 1.737, 10.896], [3.809, 7.211, 10.754], [3.798, 2.827, 8.109], [10.419, 5.594, 7.359], [8.931, 3.667, 5.828], [3.517, 6.931, 5.861], [2.06, 9.183, 14.438], [4.612, 0.885, 9.984], [3.866, 2.309, 9.658], [8.679, 7.94, 12.813], [3.181, 10.033, 13.6], [2.628, 7.058, 8.444], [5.298, 7.05, 7.685], [6.586, 6.3, 8.277], [8.029, 5.382, 12.606], [7.691, 7.498, 8.342], [5.758, 8.884, 10.399], [1.378, 5.684, 6.681], [1.172, 5.136, 11.923], [3.384, 1.154, 13.56], [9.037, 2.441, 9.759], [0.58, 0.258, 10.807], [4.754, 1.205, 6.168], [3.985, 2.627, 6.505], [9.183, 1.447, 12.076], [0.514, 3.674, 11.74], [5.816, 10.239, 8.138], [1.142, 0.468, 5.95], [0.542, 9.329, 13.802], [9.658, 3.0, 8.39], [4.713, 1.685, 12.78], [2.437, 2.69, 5.956], [2.376, 5.238, 13.007], [10.167, 6.987, 8.136], [5.406, 7.338, 10.804], [4.581, 3.359, 10.674], [3.363, 1.656, 15.088], [7.506, 3.908, 5.042], [1.429, 8.307, 10.42], [5.866, 10.356, 9.736], [3.308, 9.922, 7.26], [8.924, 6.614, 10.473], [5.055, 7.336, 6.098], [0.539, 9.519, 9.816], [9.067, 7.553, 9.174], [6.125, 6.176, 9.857], [7.281, 0.49, 10.241], [9.494, 9.025, 9.636], [2.391, 6.025, 14.431], [1.452, 8.335, 6.356], [1.031, 9.946, 8.356], [2.394, 7.069, 10.027], [2.315, 2.212, 10.079], [5.306, 8.948, 5.874], [1.709, 5.684, 10.497], [5.841, 7.076, 12.349], [5.923, 6.235, 5.232], [10.247, 4.506, 8.542], [1.723, 9.815, 6.935], [6.281, 4.722, 5.803], [6.855, 5.044, 7.293], [4.933, 3.802, 5.875], [8.547, 2.899, 7.211], [9.44, 5.187, 6.138], [0.447, 2.175, 7.805], [0.943, 2.064, 6.235], [4.836, 10.209, 6.832], [5.416, 2.963, 12.022], [9.039, 6.526, 12.075], [2.079, 0.921, 17.984], [1.553, 9.261, 17.943], [1.55, 6.256, 24.042], [1.544, 8.698, 24.104], [10.299, 2.31, 23.681], [3.295, 6.305, 22.084], [5.045, 6.255, 24.041], [3.296, 1.058, 22.1], [3.295, 7.551, 23.673], [2.068, 3.716, 18.772], [10.794, 2.737, 19.237], [10.296, 9.03, 22.29], [8.994, 5.091, 16.616], [6.798, 2.31, 23.681], [8.388, 2.419, 19.88], [6.637, 6.092, 19.95], [3.44, 9.44, 18.57], [3.364, 6.519, 20.018], [6.793, 6.309, 22.083], [9.468, 7.577, 15.635], [1.548, 4.893, 22.565], [3.296, 3.776, 22.284], [8.547, 8.698, 24.106], [1.547, 3.455, 24.1], [8.48, -0.12, 20.458], [10.296, 7.554, 23.674], [7.3, 7.675, 19.016], [5.126, 0.05, 20.416], [10.862, 5.083, 18.306], [3.463, 2.578, 19.573], [2.131, 3.333, 16.85], [10.196, 0.969, 19.925], [5.046, 10.145, 22.582], [1.447, 0.002, 20.425], [10.299, 6.306, 22.087], [9.355, 1.665, 14.049], [8.548, 10.146, 22.584], [6.798, 3.781, 22.286], [8.548, 1.013, 24.058], [3.297, 2.308, 23.682], [1.546, 10.145, 22.582], [10.3, 3.776, 22.282], [8.55, 4.892, 22.563], [1.55, 1.011, 24.058], [5.045, 8.696, 24.102], [7.368, 3.926, 16.06], [5.048, 1.01, 24.057], [5.452, 3.859, 16.603], [4.958, 5.071, 20.486], [1.454, 7.484, 17.03], [10.812, 1.716, 15.375], [6.798, 9.034, 22.294], [8.55, 3.455, 24.096], [6.797, 1.062, 22.1], [6.796, 7.552, 23.673], [5.523, 6.802, 17.282], [7.778, 6.972, 17.096], [4.996, 7.557, 20.002], [5.046, 4.892, 22.565], [3.296, 9.031, 22.291], [6.911, 5.817, 15.179], [10.297, 1.057, 22.101], [9.591, 7.172, 18.231], [8.545, 6.258, 24.036], [1.607, 7.687, 19.691], [3.271, 0.672, 19.8], [1.645, 5.105, 20.448], [8.351, 2.554, 17.237], [5.046, 3.453, 24.098], [9.047, 3.921, 18.585], [6.953, 1.074, 20.042], [10.536, 6.438, 19.858], [6.643, 0.41, 18.24], [8.378, 0.172, 16.981], [6.933, 2.655, 11.541], [3.751, 5.66, 15.211], [10.688, 6.285, 16.656], [10.169, 10.287, 18.249], [7.264, 8.833, 16.663], [1.066, 5.552, 15.242], [1.081, 1.938, 11.319], [4.517, 5.366, 16.825], [9.409, 8.74, 14.259], [2.041, 1.7, 12.802], [5.586, 8.898, 18.313], [8.72, 5.253, 20.361], [7.239, 5.003, 18.302], [6.441, 5.707, 13.389], [1.926, 9.816, 15.945], [8.666, 10.426, 14.732], [5.485, 4.214, 13.044], [3.307, 5.38, 18.304], [10.545, 6.161, 12.492], [1.944, 1.657, 16.254], [7.906, 2.804, 14.523]]}, "notes_on_the_results": {"known_limit": "Where our DFT code holds a lanthanide's 4f shell in the core, it uses pslibrary's PAW files with an added f projector. That projector was set by agreement with VASP, so a repeat in VASP isn't wholly independent. "}, "run_times": ["melt and quench of 2 cells with the learned potential PET-MAD, 64 runs (167 atoms): 2,048 to 5,146 s each on 4 vCPUs (AMD EPYC, Intel Xeon).", "r²SCAN relaxation in our DFT code, 127 runs (167 atoms): 100 to 1,174 s each on 16 vCPUs (AMD EPYC, Intel Xeon).", "HSE06 single point in our DFT code, 4 runs (167 atoms): 507 to 1,115 s each on 16 vCPUs (AMD EPYC, Intel Xeon)."]}